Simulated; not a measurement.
{"formula": "Na2Sb5O3(SCN)2F9", "space_group": "P-1", "property": "refractive index and optical absorption", "method": {"name": "r²SCAN+rVV10 by independent particles, moved to HSE06's gap, without excitons, local fields, phonons or spin–orbit coupling", "program": "dft", "known_error": "In our tests on 54 crystals with direct gaps over 1.2 eV, it missed the refractive index measured below the gap by 3% on average, while Abbe numbers were about a quarter too high, and absorption near the edge was often only half the measured."}, "notes": ["Local fields would lower the index and the absorption most for light polarised perpendicular to its layers. In our tests on four layered semiconductors, that index less the one within the layers was 0.2 to 0.6 too high, so a large birefringence may be half the real one, and a small one many times too small or of the wrong sign. If p, d or f levels of Sb form a band edge, spin–orbit coupling mixes them, which can brighten a weak or forbidden transition, though not one that parity forbids, and can shrink the spread between polarisations.", "Coordinates of k are in the reciprocal axes of the conventional cell.", "The remaining notes are on the crystal's structure and ground state.", "The gap in r²SCAN+rVV10 is typically 20 to 30% too narrow, by our tests."], "values": {"refractive_index_at_long_wavelengths": 1.93, "electronic_permittivity": 3.72, "refractive_index_at_589_nm": 2.0, "refractive_index_at_589_nm_by_polarisation": {"at 27° from c": 1.84, "at 47° from a": 2.03, "at 37° from b": 2.11}, "birefringence_at_long_wavelengths": 0.231, "birefringence_at_589_nm": 0.264, "abbe_number": 19, "onset_of_direct_absorption_at_1_per_μm_eV": 4.13, "onset_above_band_gap_eV": 0.07, "onset_of_direct_absorption_at_10_per_μm_eV": 4.41, "direct_absorption_at_589_nm_per_μm": 0, "efficiency_of_an_ideal_solar_cell_0.5_μm_thick_by_direct_absorption_percent": 0.0}, "structure": {"cell": {"a": 6.926, "b": 9.351, "c": 13.028, "alpha": 74.77, "beta": 79.04, "gamma": 82.22}, "sites": [["Na", "2i", 0.1129, 0.2783, 0.0329], ["Na", "2i", 0.3287, 0.8536, 0.0777], ["Sb", "2i", 0.0339, 0.4325, 0.7655], ["Sb", "2i", 0.2273, 0.0785, 0.2945], ["Sb", "2i", 0.295, 0.0458, 0.7733], ["Sb", "2i", 0.4446, 0.6419, 0.882], ["Sb", "2i", 0.4528, 0.6566, 0.3576], ["C", "2i", 0.0426, 0.286, 0.5458], ["C", "2i", 0.2618, 0.7361, 0.6243], ["O", "2i", 0.2732, 0.2998, 0.7311], ["O", "2i", 0.4419, 0.8779, 0.3052], ["O", "2i", 0.5056, 0.8598, 0.7728], ["N", "2i", 0.0994, 0.7282, 0.3868], ["N", "2i", 0.2661, 0.6069, 0.6669], ["S", "2i", 0.2631, 0.9104, 0.566], ["S", "2i", 0.2452, 0.3019, 0.46], ["F", "2i", 0.0275, 0.7594, 0.1196], ["F", "2i", 0.1298, 0.4766, 0.8858], ["F", "2i", 0.1494, 0.2889, 0.205], ["F", "2i", 0.1809, 0.0298, 0.162], ["F", "2i", 0.1983, 0.7801, 0.9029], ["F", "2i", 0.3059, 0.5367, 0.0344], ["F", "2i", 0.3633, 0.0523, 0.913], ["F", "2i", 0.3832, 0.6435, 0.222], ["F", "2i", 0.4473, 0.2642, 0.0246]], "relaxed_in": "r²SCAN+rVV10", "starting_structure": "a calculated one from the Materials Project"}, "ground_state": {"method": "r²SCAN+rVV10", "program": "dft", "energy_above_hull_meV_per_atom": 78, "magnetic_order": "none"}, "notes_on_the_results": {"notes": ["Every transition is moved up by 0.68 eV, which makes the least direct gap 4.13 eV, as in HSE06. The band gap in HSE06 is 4.06 eV, and without phonons nothing is absorbed between the two.", "The transition across r²SCAN+rVV10's least direct gap, at a point near k = (−0.19, 0.32, 0.46), is weak: its Kane energy 2|p|²/m is 0.45 eV, as a mean over polarisations. The first transition at that point whose mean Kane energy is 1 eV or more lies 0.72 eV higher.", "Some polarisation reaches 1 per μm at 4.13 eV, and at 4.39 eV all of them do, a spread of 0.25 eV. The first polarisation lies at 33° from b and the last at 8° from c, 77° apart.", "Up to 11 eV, the mean ε₂, smoothed by 0.1 eV, has peaks of 4.0 at 5.1 eV and 4.2 at 6.5 eV.", "The onsets share the error of HSE06's gap. In our tests on crystals other than halides to which it gave 4 to 6 eV, HSE06 missed 14 measured band gaps by 0.4 eV on average, nearly always too narrow, and 28 edges of absorption by as much, either way."]}, "run_times": {"this_property": ["HSE06 single point with band energies (50 atoms, 8 k-points, bands at 7 k-points): 34 s on 32 vCPUs (AMD EPYC).", "r²SCAN+rVV10 single point with independent-particle optics (50 atoms, 24 k-points, 12-point k-mesh for the optics, 367 bands, k·p interpolation between the k-points): 1.7 min on 16 vCPUs (Intel Xeon).", "r²SCAN+rVV10 single point with independent-particle optics (50 atoms, 24 k-points, 1 k-point for the optics, 82 empty bands): 96 s on 16 vCPUs (Intel Xeon).", "Together these used 71 vCPU-minutes."]}}